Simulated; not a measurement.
{"formula": "ThCrB4", "space_group": "Pbam", "property": "magnetic ground state among collinear orders", "method": {"name": "r²SCAN", "program": "dft", "known_error": "On metals of V to Ni other than oxides and halides in our tests, it told rightly whether a magnet has a net moment or is an antiferromagnet in 82 of 96, made strong magnets' net moments 14% too large on average, and gave moments to 13 of 22 that have no magnetic order. Its competing phases and elements may have used one too. Put on one zero, their energies agreed within 0.13 meV per atom in nine of ten, but about one magnetic run in fifty ended in another state."}, "notes": ["The moments are spins alone, and a site's is that within a sphere whose radius is about 0.4 of its atom's shortest bond.", "The values with spin–orbit coupling rest on a further run, with no atom moved and the spins started along c. All the others leave it out.", "r²SCAN can give a metal moments that are too large, or that the real one lacks, and can choose the wrong order."], "caution": "Some of these results are doubtful; see the notes after them.", "structure": {"cell": {"a": 6.061, "b": 11.749, "c": 3.621}, "sites": [["Th", "4g", 0.1245, 0.1506, 0], ["Cr", "4g", 0.1287, 0.4135, 0], ["B", "4h", 0.0247, 0.6872, 0.5], ["B", "4h", 0.1104, 0.5445, 0.5], ["B", "4h", 0.1425, 0.967, 0.5], ["B", "4h", 0.2217, 0.8174, 0.5]], "relaxed_in": "r²SCAN", "starting_structure": "a measured one from the Crystallography Open Database"}, "values": {"magnetic_order": "antiferromagnetic", "kind_of_order_is_decided_in_this_method": true, "net_moment_μB_per_formula_unit": 0.0, "site_moments_μB": {"Cr": [1.46, -1.46]}, "with_spin_orbit": {"sizes_of_spin_moments_μB": {"Cr": 1.48}}, "without_it_on_the_same_k_points": {"sizes_of_spin_moments_μB": {"Cr": 1.48}}, "list_of_orders": [{"order": "the ground state's order (spins opposed in none of the Cr–Cr pairs at 2.56 Å, none at 3.62 Å, all at 4.90 Å and none at 4.93 Å)", "energy_meV_per_magnetic_atom": -8.0}, {"order": "parallel spins", "energy_meV_per_magnetic_atom": 0}, {"order": "spins opposed in none of the Cr–Cr pairs at 2.56 Å, none at 3.62 Å, half at 4.90 Å and all at 4.93 Å", "energy_meV_per_magnetic_atom": 6.5}, {"order": "spins opposed in half of the Cr–Cr pairs at 2.56 Å, none at 3.62 Å, half at 4.90 Å and half at 4.93 Å", "energy_meV_per_magnetic_atom": 19.9}, {"order": "spins opposed in all of the Cr–Cr pairs at 2.56 Å, none at 3.62 Å, all at 4.90 Å and all at 4.93 Å", "energy_meV_per_magnetic_atom": 34}]}, "ground_state": {"method": "r²SCAN", "program": "dft", "energy_above_hull_meV_per_atom": 0}, "notes_on_the_results": {"notes": ["By their coarse meshes of k-points, the list's energies can be several meV off.", "An estimate puts this formula's other structure higher. It rests on a stored DFT result in the DFT code's r²SCAN.", "Spins are parallel out to 4.44 Å, and opposed in all of the Cr–Cr pairs at 4.89 Å and in none at 4.94 Å. The spins form (010) layers 2.0 to 3.8 Å apart, two up and two down.", "This is the lowest state found from 20 collinear starts. The list's distances and energies, per Cr, are from rougher runs with fewer k-points, on the structure relaxed from parallel spins. With the two compared states relaxed and with the full k-points, this state lies 9.6 meV per Cr below parallel spins. The list leaves out further states, from +35 up."]}}